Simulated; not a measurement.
{"defect": "a vacancy of Si", "place": "2.8 Å into the Si from interface 1, the upper (110) face of Si under SiO₂", "stack": "HfO₂/SiO₂ on Si(110)", "series": ["the Si vacancy in a stack of HfO₂/SiO₂ on Si(110), by its depth at interface 1, the upper (110) face of Si under SiO₂"], "model": "The clean cell has 290 atoms and is 10.9 × 11.5 Å in the plane. It repeats 15 Å of Si, 5 Å of amorphous SiO₂, 10 Å of amorphous HfO₂ and 5 Å of amorphous SiO₂, with no vacuum. The cell is a periodic stack of 15 Å of Si(110), at its own r²SCAN lattice in the plane, and 10 Å of amorphous HfO₂, of about 8.9 g/cm³, with 5 Å of amorphous SiO₂ between them on each side. The channel's two faces have 20 Si–O and 4 Si–H bonds. The film has just enough oxygen to close every shell. The learned potentials NEP89 and PET-MAD melted the film and cooled it over about 160 ps, with restraints that kept the faces' chosen bonds, the layers and a small dipole, and kept it from crystallising. It was chosen from several such quenches for a clean gap and a weak field in the channel, in r²SCAN. r²SCAN made and undid 24 defects in it, to let it settle, and relaxed its atoms and its period. A real interface has many local structures, and this is only one model.", "method": "Plane-wave PAW DFT in our DFT code, with waves that fade out about a cutoff of 510 eV and end at 561, the one k-point (¼, ¼, ¼) and 0.01 eV of Gaussian smearing. The meta-GGA r²SCAN and the screened hybrid HSE06 each relaxed all the atoms, at a fixed lattice. The learned potential PET-MAD, which knows no charge, relaxed 68 starts near this site and proposed 24 forms. Rough neutral single points, and then the relaxed states' orbitals, suggested which charges could be stable with the Fermi level between about -0.3 and 1.4 eV on HSE06's scale below. No charge past ±4 was tried, nor past ±2 in a cell that differs from the clean one only by an O atom or an added H. r²SCAN relaxed the likeliest forms, and some that were built by rule, with the charge +4, +3, +2, +1, 0, −1, −2, −3 or −4. In each charge that it held, it also relaxed any new form among the lowest two that another learned potential found from those forms and 32 or more distortions. That search had two rounds, whose starts and forms are counted together, repeats included. The second had more and other distortions, and handed up to twice as many forms to r²SCAN. In the end each charge's Gaussian was moved across the layers from the defect's centre, by its fitted dipole over that charge and by 4 Å at most. The dipole was fitted again there, and that correction is the one used unless it gave a lower energy. The forms were then ranked again. HSE06 relaxed the lowest of them and further starts, with the charge +2, +1, 0, −1 or −2. Each charge's lowest state was then solved again, in every functional, with a free spin and a search for lower electronic states. A charge counts only if it stays at the defect. Its periodic images are removed by this study's own solution of Komsa and Pasquarello's model, with a Gaussian charge and a fitted dipole between layers of calculated permittivity, lined up at the far atoms. As a check, HSE06 relaxed each state again in a cell of twice the area, without that search. A layer's band edges are calculated apart, in the same functional on a k-mesh, and lined up by the potential at its inner atoms. They are the bulk material's, and lack a thin layer's confinement, though a monolayer's are those of the lone sheet. A crystal's have r²SCAN's shift from spin–orbit coupling, which nothing else has, and a glass's lie in the tails of its bands. No energy has vibrations or temperature.", "known_errors": "Against 10 measured levels of dangling bonds at Si and SiC under SiO₂, HSE06 was 0.58 eV off on average (28% of the gap). That failed our check, as it did no better between like cases than predicting no change. On Si its +1/0 levels were on average 0.31 eV too low (28%), and its 0/−1 levels 0.13 eV too high (12%). On SiC those of a C adatom over a second-layer C, which may not be the measured centre, were 2.01 eV too high (62%). Against 46 measured levels of main-group defects in bulk crystals, placed in the middle of such stacks' channels, HSE06 gave a value for 43, and was 0.13 eV off on average (7% of the gap). That missed our marks, but beat predicting no change between like cases. Against 24 measured levels of transition metals placed likewise, HSE06 was 0.18 eV off on average (13% of the gap). That passed our check. Against 9 measured levels in insulators, which are less surely assigned, HSE06 gave a value for 7, and was 0.54 eV off on average (8% of the insulator's calculated gap), mostly too low. That missed our marks, but beat predicting no change between like cases. Against 36 measured valence offsets at insulators, HSE06 was 0.73 eV off on average (36% of their size), mostly too low. That missed our marks, but beat predicting no change between like cases. HSE06's isotropic hyperfine couplings were a median of 22% from 9 measured ones. That missed our marks, but beat predicting no change between like cases. This stack's HSE06 barrier for holes from Si into amorphous SiO₂, as a mean over its interfaces, is 0.91 eV (20%) under the median of 4 laboratories' measurements. This stack's HSE06 barrier for holes from amorphous HfO₂ into amorphous SiO₂, as a mean over its interfaces, is 0.26 eV (25%) under the median of 2 laboratories' measurements. This stack's HSE06 barrier for electrons from the valence edge of Si into amorphous SiO₂, as a mean over its interfaces, is 0.33 eV (8%) under the median of 2 laboratories' measurements. A 4×4 k-mesh moved r²SCAN's formation energies of seven defects by up to 0.03 eV (about 1%) in a stack on Si that is 12 Å wide, and a Si vacancy's by 0.18 eV (about 5%) in one of 11 Å. The search for forms had one round unless the method says two, and it can miss a lower one, above all in a glass. After one round, a harder search put some charge over 0.1 eV lower in r²SCAN in 18 of 70 random defects, by 0.55 eV on average (19% of those formation energies) and up to 1.3. After two, a third round did so in 8 of 50 others, by 0.47 eV on average (23% of those formation energies) and up to 1.0. A state with fewer than two unpaired electrons had our DFT code's light search for lower electronic states, and its standard one lowered none of 180 such states. In 139 defects, VASP's r²SCAN levels on the same structures differed by 0.02 eV on average (0.8% of the first layer's HSE06 gap).", "notes": ["In HSE06 these atoms have left their sites in the clean stack, by up to 1.7 Å: in charge +2 and +1, Si76 and Si87. The energies and levels of such a charge include that rearrangement.", "A cell of twice the area moves HSE06's energy of charge +2 by +0.18 eV, so the values aren't converged to better than that.", "At a level outside the gap of Si, one of the two charges would in time give its carrier to those bands. It stays at the defect here, since this thin cell's gap is wider or its own atoms hold it."], "conventions": "Edges, levels and orbitals count from each functional's own valence edge of Si, where that layer comes nearest to the defect. A formation energy has the Fermi level there, and exchanges atoms with Si. A solid element has its r²SCAN structure, a dense k-mesh, and no spin unless it's Cr, Mn, Fe, Co or Ni. Atoms keep their numbers in the clean stack. The near atoms' places count from the defect's centre, with z across the layers. Each is at its periodic image nearest that, so a bond may cross the cell's edge. An IAO charge is an atom's charge in our DFT code's intrinsic atomic orbitals. A distortion includes any shift of whole layers against each other, which so small a cell can exaggerate.", "the_site_in_the_clean_stack_in_HSE06": {"atoms": [{"atom": "Si73", "bonds_angstrom": ["Si 2.296", "Si 2.317", "Si 2.346", "Si 2.359"], "bond_angles_degrees": [103.7, 105.2, 109.9, 111.1, 112.2, 114.2], "iao_charge": -0.02}], "distances_between_its_neighbours_angstrom": [3.68, 3.7, 3.8, 3.83, 3.88, 3.91]}, "band_edges_eV": {"HSE06": {"Si": {"valence": 0.0, "conduction": 1.13}, "amorphous SiO₂": {"valence": -3.54, "conduction": 3.93}, "amorphous HfO₂": {"valence": -2.86, "conduction": 2.69}}, "HISS": {"Si": {"valence": 0.0, "conduction": 1.41}, "amorphous SiO₂": {"valence": -4.05, "conduction": 4.49}, "amorphous HfO₂": {"valence": -3.24, "conduction": 3.11}}, "TASK": {"Si": {"valence": 0.0, "conduction": 1.0}, "amorphous SiO₂": {"valence": -3.37, "conduction": 5.13}, "amorphous HfO₂": {"valence": -2.61, "conduction": 2.71}}, "r²SCAN": {"Si": {"valence": 0.0, "conduction": 0.76}, "amorphous SiO₂": {"valence": -2.97, "conduction": 3.4}, "amorphous HfO₂": {"valence": -2.37, "conduction": 2.07}}, "G₀W₀ from HSE06, in the bulk crystal, on HSE06's scale, with no like correction to the defect's levels": {"known_error": "G₀W₀'s edges aren't shown to be better than the hybrids'. It has no vertex terms or vibrations, its gap of Si is 1.41 eV, or 26% over the 1.12 measured at room temperature, and a start from r²SCAN made seven crystals' gaps 6 to 15% narrower.", "Si": {"valence": -0.55, "conduction": 0.86}}}, "lowest held charges as the Fermi level rises through the gap of Si": {"HSE06": ["0"], "HISS": ["0"], "TASK": ["0"], "r²SCAN": ["0"]}, "charge_transition_levels": [{"charges": "+2/+1", "eV": {"HSE06": -0.08, "HISS": -0.05, "TASK": -0.22, "r²SCAN": -0.12}, "against Si": {"under the valence edge": ["HSE06", "HISS", "TASK", "r²SCAN"]}, "in_HSE06": {"both_charges_can_be_the_lowest": false, "mass_weighted_distortion_angstrom_root_u": 1.8, "from the edges of Si, eV": {"over_valence": -0.08, "under_conduction": 1.21}, "from the edges of amorphous SiO₂, eV": {"over_valence": 3.46, "under_conduction": 4.01}, "from the edges of amorphous HfO₂, eV": {"over_valence": 2.78, "under_conduction": 2.77}, "at the fixed atoms of charge +2": {"vertical_level_eV": 0.1, "relaxation_energy_eV": 0.19}, "at the fixed atoms of charge +1": {"relaxation_energy_eV": 0.08}, "eV in a cell of twice the area": -0.19}}, {"charges": "+2/0", "eV": {"HSE06": -0.23, "HISS": -0.11, "TASK": -0.52, "r²SCAN": -0.34}, "against Si": {"under the valence edge": ["HSE06", "HISS", "TASK", "r²SCAN"]}, "in_HSE06": {"both_charges_can_be_the_lowest": true, "that without the shift of the whole Si against the rest": 17.0, "note": "The two charges differ in their bonds, so the distortion and any relaxation energy include that rebonding, which may have a barrier.", "from the edges of Si, eV": {"over_valence": -0.23, "under_conduction": 1.36}, "from the edges of amorphous SiO₂, eV": {"over_valence": 3.32, "under_conduction": 4.16}, "from the edges of amorphous HfO₂, eV": {"over_valence": 2.63, "under_conduction": 2.92}, "eV in a cell of twice the area": -0.27}}, {"charges": "+1/0", "eV": {"HSE06": -0.38, "HISS": -0.17, "TASK": -0.83, "r²SCAN": -0.56}, "against Si": {"under the valence edge": ["HSE06", "HISS", "TASK", "r²SCAN"]}, "in_HSE06": {"both_charges_can_be_the_lowest": false, "that without the shift of the whole Si against the rest": 16.7, "note": "The two charges differ in their bonds, so the distortion and any relaxation energy include that rebonding, which may have a barrier.", "from the edges of Si, eV": {"over_valence": -0.38, "under_conduction": 1.5}, "from the edges of amorphous SiO₂, eV": {"over_valence": 3.17, "under_conduction": 4.3}, "from the edges of amorphous HfO₂, eV": {"over_valence": 2.48, "under_conduction": 3.07}, "at the fixed atoms of charge +1": {"vertical_level_eV": 0.66, "relaxation_energy_eV": 1.03}, "eV in a cell of twice the area": -0.34}}, {"charges": "0/−1", "eV": {"HSE06": 1.42, "HISS": 1.74, "TASK": 1.36, "r²SCAN": 1.11}, "against Si": {"over the conduction edge": ["HSE06", "HISS", "TASK", "r²SCAN"]}, "in_HSE06": {"both_charges_can_be_the_lowest": false, "mass_weighted_distortion_angstrom_root_u": 2.6, "from the edges of Si, eV": {"over_valence": 1.42, "under_conduction": -0.3}, "from the edges of amorphous SiO₂, eV": {"over_valence": 4.97, "under_conduction": 2.5}, "from the edges of amorphous HfO₂, eV": {"over_valence": 4.28, "under_conduction": 1.27}, "at the fixed atoms of charge 0": {"vertical_level_eV": 1.59, "relaxation_energy_eV": 0.17}, "at the fixed atoms of charge −1": {"vertical_level_eV": 1.2, "relaxation_energy_eV": 0.22}, "eV in a cell of twice the area": 1.34}}, {"charges": "0/−2", "eV": {"HSE06": 1.3, "HISS": 1.67, "TASK": 1.14, "r²SCAN": 1.03}, "against Si": {"over the conduction edge": ["HSE06", "HISS", "TASK", "r²SCAN"]}, "in_HSE06": {"both_charges_can_be_the_lowest": true, "mass_weighted_distortion_angstrom_root_u": 19.3, "that without the shift of the whole Si against the rest": 15.8, "note": "The two charges differ in their bonds, so the distortion and any relaxation energy include that rebonding, which may have a barrier.", "from the edges of Si, eV": {"over_valence": 1.3, "under_conduction": -0.18}, "from the edges of amorphous SiO₂, eV": {"over_valence": 4.85, "under_conduction": 2.63}, "from the edges of amorphous HfO₂, eV": {"over_valence": 4.16, "under_conduction": 1.39}, "eV in a cell of twice the area": 1.26}}, {"charges": "−1/−2", "eV": {"HSE06": 1.18, "HISS": 1.6, "TASK": 0.93, "r²SCAN": 0.96}, "against Si": {"over the conduction edge": ["HSE06", "HISS", "r²SCAN"], "in the gap": ["TASK"]}, "in_HSE06": {"both_charges_can_be_the_lowest": false, "mass_weighted_distortion_angstrom_root_u": 17.8, "that without the shift of the whole Si against the rest": 15.0, "note": "The two charges differ in their bonds, so the distortion and any relaxation energy include that rebonding, which may have a barrier.", "from the edges of Si, eV": {"over_valence": 1.18, "under_conduction": -0.06}, "from the edges of amorphous SiO₂, eV": {"over_valence": 4.73, "under_conduction": 2.75}, "from the edges of amorphous HfO₂, eV": {"over_valence": 4.04, "under_conduction": 1.51}, "at the fixed atoms of charge −2": {"vertical_level_eV": 0.75, "relaxation_energy_eV": 0.43}, "eV in a cell of twice the area": 1.18}}], "U = E(q+1) + E(q−1) − 2E(q), in eV, by q": {"+1": {"HSE06": -0.3, "HISS": -0.12, "TASK": -0.6, "r²SCAN": -0.44}, "0": {"HSE06": 1.8, "HISS": 1.91, "TASK": 2.18, "r²SCAN": 1.67}, "−1": {"HSE06": -0.24, "HISS": -0.14, "TASK": -0.43, "r²SCAN": -0.15}}, "charge_states": [{"charge": "+2", "formation_energy_eV": {"HSE06": 2.81, "HISS": 2.94, "r²SCAN": 2.99}, "in_HSE06": {"net_spin_moment_mu_B": 0, "atoms": [{"atom": "Si61", "bonds_angstrom": {"Si70": 2.374, "Si68": 2.382, "Si51": 2.479}, "bond_angles_degrees": [99.3, 99.5, 107.1], "iao_charge": -0.03, "iao_charge_in_the_clean_stack": -0.01}, {"atom": "Si88", "bonds_angstrom": {"O100": 1.935, "Si93": 2.43, "Si95": 2.458}, "bond_angles_degrees": [94.9, 103.2, 117.3], "iao_charge": 0.28, "iao_charge_in_the_clean_stack": 0.45}, {"atom": "Si76", "bonds_angstrom": {"Si87": 2.255, "Si94": 2.313, "Si62": 2.331, "Si91": 2.406}, "bond_angles_degrees": [91.6, 95.7, 106.9, 110.4, 114.9, 129.5], "iao_charge": -0.15, "iao_charge_in_the_clean_stack": -0.04}, {"atom": "Si78", "bonds_angstrom": {"Si74": 2.31, "Si89": 2.324, "Si64": 2.36}, "bond_angles_degrees": [105.3, 113.8, 121.2], "iao_charge": 0.04, "iao_charge_in_the_clean_stack": -0.05}, {"atom": "Si77", "bonds_angstrom": {"Si85": 2.384, "Si87": 2.398, "Si66": 2.412, "Si75": 2.452}, "bond_angles_degrees": [88.6, 99.6, 104.7, 114.3, 122.5, 129.2], "iao_charge": -0.13, "iao_charge_in_the_clean_stack": -0.04}, {"atom": "Si87", "bonds_angstrom": {"O99": 1.633, "O100": 1.806, "Si76": 2.255, "Si77": 2.398}, "bond_angles_degrees": [98.3, 103.1, 109.0, 112.3, 114.6, 119.5], "iao_charge": 0.96, "iao_charge_in_the_clean_stack": 0.53}, {"atom": "Si91", "bonds_angstrom": {"O103": 1.664, "Si83": 2.286, "Si86": 2.367, "Si76": 2.406}, "bond_angles_degrees": [91.7, 98.3, 104.0, 112.4, 123.0, 130.0], "iao_charge": 0.52, "iao_charge_in_the_clean_stack": 0.43}, {"atom": "Si94", "bonds_angstrom": {"H106": 1.471, "Si79": 2.294, "Si76": 2.313, "Si89": 2.321}, "bond_angles_degrees": [97.8, 102.9, 108.1, 111.3, 117.0, 119.3], "iao_charge": 0.09, "iao_charge_in_the_clean_stack": 0.02}], "distances_across_the_defect_angstrom": {"Si61–Si88": 2.64, "Si61–Si78": 3.76, "Si88–Si78": 3.89, "Si76–Si78": 4.21, "Si88–Si76": 4.57, "Si61–Si76": 4.8}, "new_bonds_angstrom": {"Si76–Si91": 2.41, "Si76–Si94": 2.31, "Si77–Si87": 2.4, "Si87–O100": 1.81}, "broken_bonds_angstrom": {"Si76–Si77": 3.65, "Si87–Si91": 3.34, "Si87–Si94": 3.67}, "largest_move_of_a_host_atom_angstrom": {"within 5 Å": 1.76, "beyond": 0.78}, "localised_orbitals": [{"eV": 0.13, "spin": "both", "filling": 0.0, "share_on_the_near_atoms": 0.6, "largest_shares": {"Si78": 0.29, "Si96": 0.05}}, {"eV": 0.97, "spin": "both", "filling": 0.0, "share_on_the_near_atoms": 0.61, "largest_shares": {"Si61": 0.17, "Si88": 0.14, "Si51": 0.06, "Si93": 0.05}}], "included_correction_for_periodic_images_eV": -0.1, "near_atoms_angstrom": {"Si61": [-1.22, -0.12, -1.25], "Si88": [-1.4, 0.07, 1.38], "O100": [0.1, 0.64, 2.46], "Si78": [1.51, -2.25, 0.23], "Si87": [0.96, 2.13, 1.91], "Si51": [0.12, -0.1, -3.33], "Si76": [2.78, 1.75, 0.63], "Si68": [-2.58, 1.79, -1.64], "Si70": [-2.57, -2.03, -1.68], "Si95": [-2.5, -2.04, 2.0], "Si62": [2.99, 1.8, -1.69], "Si64": [2.83, -2.02, -1.71], "Si77": [-0.23, 3.81, 0.68], "Si74": [0.06, -4.04, 0.16], "Si93": [-2.93, 1.76, 2.23], "Si89": [2.98, -1.95, 2.01], "Si66": [-1.21, 3.68, -1.52], "Si50": [1.48, 1.82, -3.49], "Si94": [4.01, 0.1, 1.69], "O99": [1.45, 2.67, 3.38], "Si85": [-1.82, 3.89, 2.46], "Si79": [-5.26, -0.16, 0.08], "H106": [4.36, 0.73, 2.97], "Si91": [3.95, 3.6, 1.62], "Si75": [1.41, 5.59, 0.3], "O103": [4.01, 3.22, 3.24], "Si83": [-5.25, 3.77, 0.08], "Si86": [2.93, 5.69, 2.07]}}, "change of HSE06's formation energy in a cell of twice the area, eV": 0.18, "higher_forms_without_the_electronic_search": {"HSE06": [{"eV_higher": 0.22, "net_spin_moment_mu_B": 0, "new_bonds_angstrom": {"Si61–Si88": 2.43, "Si76–Si91": 2.46, "Si78–Si88": 2.5, "Si87–Si175": 2.36, "Si93–O100": 1.7, "Si94–O152": 1.83}, "broken_bonds_angstrom": {"Si87–Si91": 3.54, "Si87–Si94": 3.71, "Si88–Si93": 3.14, "O100–Si175": 2.95}}], "r²SCAN": [{"eV_higher": 0.22, "net_spin_moment_mu_B": 0, "new_bonds_angstrom": {"Si76–Si91": 2.5, "Si87–O100": 1.78}, "broken_bonds_angstrom": {"Si87–Si91": 3.23}}, {"eV_higher": 0.44, "net_spin_moment_mu_B": 0, "new_bonds_angstrom": {"Si61–Si88": 2.43, "Si76–Si91": 2.47, "Si78–Si88": 2.5, "Si87–Si175": 2.36, "Si93–O100": 1.7, "Si94–O152": 1.83}, "broken_bonds_angstrom": {"Si87–Si91": 3.54, "Si87–Si94": 3.68, "Si88–Si93": 3.15, "O100–Si175": 2.94}}, {"eV_higher": 0.59, "net_spin_moment_mu_B": 0}, {"eV_higher": 0.95, "net_spin_moment_mu_B": 0, "new_bonds_angstrom": {"Si61–Si88": 2.35, "Si76–Si88": 2.4, "Si76–O100": 1.69, "Si78–Si88": 2.4}, "broken_bonds_angstrom": {"Si62–Si76": 4.34, "Si88–Si93": 4.13, "Si88–Si95": 2.71, "Si88–O100": 3.07}}]}}, {"charge": "+1", "formation_energy_eV": {"HSE06": 2.73, "HISS": 2.89, "r²SCAN": 2.87}, "in_HSE06": {"net_spin_moment_mu_B": 1, "atoms": [{"atom": "Si61", "bonds_angstrom": {"Si68": 2.362, "Si70": 2.375, "Si51": 2.469, "Si88": 2.629}, "bond_angles_degrees": [94.0, 99.2, 100.2, 101.2, 107.9, 150.2], "iao_charge": 0.01, "iao_charge_in_the_clean_stack": -0.01}, {"atom": "Si88", "bonds_angstrom": {"O100": 1.965, "Si93": 2.42, "Si95": 2.452, "Si61": 2.629}, "bond_angles_degrees": [93.9, 103.1, 103.6, 116.7, 117.0, 121.6], "iao_charge": 0.26, "iao_charge_in_the_clean_stack": 0.45}, {"atom": "Si76", "bonds_angstrom": {"Si87": 2.253, "Si94": 2.315, "Si62": 2.332, "Si91": 2.408}, "bond_angles_degrees": [91.7, 96.9, 107.4, 110.3, 114.4, 129.0], "iao_charge": -0.14, "iao_charge_in_the_clean_stack": -0.04}, {"atom": "Si78", "bonds_angstrom": {"Si74": 2.328, "Si89": 2.343, "Si64": 2.383}, "bond_angles_degrees": [100.3, 108.6, 114.9], "iao_charge": -0.13, "iao_charge_in_the_clean_stack": -0.05}, {"atom": "Si77", "bonds_angstrom": {"Si85": 2.382, "Si87": 2.391, "Si66": 2.413, "Si75": 2.448}, "bond_angles_degrees": [88.8, 99.5, 105.5, 113.8, 122.0, 129.3], "iao_charge": -0.13, "iao_charge_in_the_clean_stack": -0.04}, {"atom": "Si87", "bonds_angstrom": {"O99": 1.64, "O100": 1.802, "Si76": 2.253, "Si77": 2.391}, "bond_angles_degrees": [97.9, 103.4, 108.8, 112.3, 114.8, 119.6], "iao_charge": 0.95, "iao_charge_in_the_clean_stack": 0.53}, {"atom": "Si91", "bonds_angstrom": {"O103": 1.671, "Si83": 2.284, "Si86": 2.355, "Si76": 2.408}, "bond_angles_degrees": [92.4, 98.0, 103.9, 112.3, 122.9, 129.9], "iao_charge": 0.51, "iao_charge_in_the_clean_stack": 0.43}, {"atom": "Si94", "bonds_angstrom": {"H106": 1.472, "Si79": 2.292, "Si76": 2.315, "Si89": 2.327}, "bond_angles_degrees": [97.6, 101.9, 108.7, 112.4, 117.5, 118.2], "iao_charge": 0.08, "iao_charge_in_the_clean_stack": 0.02}], "distances_across_the_defect_angstrom": {"Si61–Si88": 2.63, "Si61–Si78": 3.6, "Si88–Si78": 3.69, "Si76–Si78": 4.09, "Si88–Si76": 4.59, "Si61–Si76": 4.82}, "new_bonds_angstrom": {"Si61–Si88": 2.63, "Si76–Si91": 2.41, "Si76–Si94": 2.32, "Si77–Si87": 2.39, "Si87–O100": 1.8}, "broken_bonds_angstrom": {"Si76–Si77": 3.65, "Si87–Si91": 3.35, "Si87–Si94": 3.68}, "largest_move_of_a_host_atom_angstrom": {"within 5 Å": 1.75, "beyond": 0.77}, "hirshfeld_spins": {"Si78": 0.41}, "hyperfine_couplings_MHz": [{"atom": "Si78", "isotope": "Si-29", "isotropic": -202.3, "principal_values": [-308.6, -149.7, -148.6]}, {"atom": "Si96", "isotope": "Si-29", "isotropic": -40.0, "principal_values": [-54.1, -33.4, -32.6]}, {"atom": "Si88", "isotope": "Si-29", "isotropic": -27.4, "principal_values": [-38.7, -23.6, -19.9]}, {"atom": "Si89", "isotope": "Si-29", "isotropic": 14.6, "principal_values": [1.9, 20.3, 21.5]}], "localised_orbitals": [{"eV": -0.18, "spin": "up", "filling": 1.0, "share_on_the_near_atoms": 0.4, "largest_shares": {"Si78": 0.14, "Si89": 0.03, "Si75": 0.03, "Si96": 0.03}}, {"eV": 0.65, "spin": "down", "filling": 0.0, "share_on_the_near_atoms": 0.66, "largest_shares": {"Si78": 0.3, "Si88": 0.07}}, {"eV": 1.18, "spin": "up", "filling": 0.0, "share_on_the_near_atoms": 0.6, "largest_shares": {"Si61": 0.17, "Si88": 0.14, "Si51": 0.06, "Si93": 0.05}}, {"eV": 1.21, "spin": "down", "filling": 0.0, "share_on_the_near_atoms": 0.59, "largest_shares": {"Si61": 0.15, "Si88": 0.14, "Si51": 0.05, "Si93": 0.05}}], "included_correction_for_periodic_images_eV": 0.01, "near_atoms_angstrom": {"Si61": [-1.24, -0.11, -1.26], "Si88": [-1.42, 0.06, 1.36], "Si78": [1.38, -2.07, 0.24], "O100": [0.1, 0.65, 2.46], "Si87": [0.97, 2.13, 1.91], "Si51": [0.12, -0.11, -3.32], "Si76": [2.79, 1.74, 0.64], "Si68": [-2.58, 1.79, -1.64], "Si70": [-2.56, -2.04, -1.68], "Si95": [-2.5, -2.05, 1.98], "Si64": [2.81, -2.03, -1.66], "Si77": [-0.22, 3.8, 0.68], "Si62": [3.0, 1.8, -1.68], "Si74": [0.1, -4.02, 0.17], "Si93": [-2.91, 1.75, 2.23], "Si89": [2.96, -1.99, 1.96], "Si66": [-1.2, 3.68, -1.52], "Si50": [1.49, 1.81, -3.48], "Si94": [4.01, 0.07, 1.67], "O99": [1.46, 2.67, 3.38], "Si85": [-1.82, 3.89, 2.44], "Si79": [-5.26, -0.16, 0.07], "H106": [4.37, 0.7, 2.95], "Si91": [3.96, 3.6, 1.63], "Si75": [1.4, 5.6, 0.3], "O103": [4.02, 3.22, 3.25], "Si83": [-5.24, 3.77, 0.09], "Si86": [2.94, 5.68, 2.05]}}, "change of HSE06's formation energy in a cell of twice the area, eV": 0.06, "higher_forms_without_the_electronic_search": {"r²SCAN": [{"eV_higher": 0.43, "net_spin_moment_mu_B": 1}, {"eV_higher": 0.75, "net_spin_moment_mu_B": 1, "new_bonds_angstrom": {"Si61–Si88": 2.35, "Si76–Si88": 2.4, "Si76–O100": 1.7, "Si78–Si88": 2.4}, "broken_bonds_angstrom": {"Si62–Si76": 4.0, "Si88–Si93": 4.13, "Si88–Si95": 2.71, "Si88–O100": 3.07}}]}}, {"charge": "0", "formation_energy_eV": {"HSE06": 2.35, "HISS": 2.73, "r²SCAN": 2.31}, "in_HSE06": {"net_spin_moment_mu_B": 0, "atoms": [{"atom": "Si61", "bonds_angstrom": {"Si70": 2.334, "Si68": 2.336, "Si51": 2.412, "Si88": 2.447}, "bond_angles_degrees": [95.4, 102.9, 105.5, 106.4, 112.0, 134.0], "iao_charge": -0.02, "iao_charge_in_the_clean_stack": -0.01}, {"atom": "Si88", "bonds_angstrom": {"Si61": 2.447, "Si95": 2.473, "Si78": 2.577, "Si93": 2.633}, "bond_angles_degrees": [91.9, 92.5, 100.9, 105.6, 111.6, 152.3], "iao_charge": -0.05, "iao_charge_in_the_clean_stack": 0.45}, {"atom": "Si76", "bonds_angstrom": {"Si87": 2.273, "Si77": 2.347, "Si62": 2.363, "Si91": 2.507}, "bond_angles_degrees": [82.9, 102.7, 110.3, 111.4, 116.0, 126.8], "iao_charge": -0.14, "iao_charge_in_the_clean_stack": -0.04}, {"atom": "Si78", "bonds_angstrom": {"Si74": 2.348, "Si89": 2.381, "Si64": 2.513, "Si88": 2.577}, "bond_angles_degrees": [93.2, 95.6, 95.8, 112.3, 125.1, 131.3], "iao_charge": -0.04, "iao_charge_in_the_clean_stack": -0.05}, {"atom": "Si87", "bonds_angstrom": {"O100": 1.646, "O99": 1.649, "Si76": 2.273, "Si94": 2.345}, "bond_angles_degrees": [99.1, 99.9, 106.0, 107.0, 122.0, 124.8], "iao_charge": 1.03, "iao_charge_in_the_clean_stack": 0.53}, {"atom": "Si91", "bonds_angstrom": {"O103": 1.685, "Si83": 2.271, "Si86": 2.316, "Si76": 2.507}, "bond_angles_degrees": [93.4, 101.2, 108.3, 115.3, 115.7, 122.0], "iao_charge": 0.47, "iao_charge_in_the_clean_stack": 0.43}, {"atom": "O100", "bonds_angstrom": {"Si175": 1.606, "Si87": 1.646}, "bond_angles_degrees": [133.6], "iao_charge": -0.9, "iao_charge_in_the_clean_stack": -0.91}], "distances_across_the_defect_angstrom": {"Si61–Si88": 2.45, "Si88–Si78": 2.58, "Si61–Si78": 3.61, "Si88–Si76": 4.34, "Si76–Si78": 4.44, "Si61–Si76": 4.76}, "new_bonds_angstrom": {"Si61–Si88": 2.45, "Si76–Si91": 2.51, "Si78–Si88": 2.58, "Si87–O100": 1.65}, "broken_bonds_angstrom": {"Si87–Si91": 3.17, "Si88–O100": 2.92}, "largest_move_of_a_host_atom_angstrom": {"within 5 Å": 1.15, "beyond": 0.6}, "localised_orbitals": [{"eV": 1.55, "spin": "both", "filling": 0.0, "share_on_the_near_atoms": 0.47, "largest_shares": {"Si88": 0.1, "Si78": 0.1, "Si93": 0.07, "Si64": 0.04}}], "included_correction_for_periodic_images_eV": 0.0, "near_atoms_angstrom": {"Si88": [-1.18, -0.39, 0.92], "Si78": [1.0, -1.7, 0.5], "Si61": [-1.54, -0.05, -1.48], "O100": [0.82, 0.4, 2.9], "Si76": [1.88, 2.65, 0.45], "Si51": [-0.08, 0.0, -3.4], "Si87": [1.97, 1.47, 2.39], "Si64": [2.5, -1.82, -1.52], "Si93": [-2.57, 1.49, 2.12], "Si62": [2.72, 1.99, -1.65], "Si68": [-2.75, 1.94, -1.69], "Si74": [-0.04, -3.77, 0.14], "Si95": [-2.63, -2.18, 1.81], "Si70": [-2.89, -1.93, -1.77], "Si89": [2.82, -1.85, 2.02], "Si77": [-0.05, 3.99, 0.41], "Si50": [1.29, 1.93, -3.52], "Si175": [0.36, -0.13, 4.34], "Si94": [3.9, 0.2, 2.0], "O99": [1.87, 2.56, 3.63], "Si91": [3.82, 3.87, 1.47], "O103": [4.17, 3.46, 3.06], "Si83": [-5.33, 3.78, 0.01], "Si86": [2.83, -5.67, 2.07]}}, "change of HSE06's formation energy in a cell of twice the area, eV": 0.1, "higher_forms_without_the_electronic_search": {"HSE06": [{"eV_higher": 0.18, "net_spin_moment_mu_B": 0, "new_bonds_angstrom": {"Si61–Si88": 2.43, "Si76–Si91": 2.51, "Si78–Si88": 2.48, "Si87–Si175": 2.38, "Si93–O100": 1.67}, "broken_bonds_angstrom": {"Si87–Si91": 3.31, "Si88–Si93": 3.13, "O100–Si175": 3.07}}], "r²SCAN": [{"eV_higher": 0.2, "net_spin_moment_mu_B": 0, "new_bonds_angstrom": {"Si61–Si88": 2.44, "Si76–Si91": 2.52, "Si78–Si88": 2.48, "Si87–Si175": 2.38, "Si93–O100": 1.67}, "broken_bonds_angstrom": {"Si87–Si91": 3.32, "Si88–Si93": 3.13, "O100–Si175": 3.05}}, {"eV_higher": 0.46, "net_spin_moment_mu_B": 0, "new_bonds_angstrom": {"Si61–Si88": 2.51, "Si76–Si88": 2.32, "Si78–Si88": 2.35}, "broken_bonds_angstrom": {"Si88–Si93": 3.78, "Si88–Si95": 3.78}}, {"eV_higher": 0.64, "net_spin_moment_mu_B": 0, "new_bonds_angstrom": {"Si76–Si91": 2.41, "Si76–Si94": 2.31, "Si77–Si87": 2.4, "Si87–O100": 1.77}, "broken_bonds_angstrom": {"Si76–Si77": 3.61, "Si87–Si91": 3.4, "Si87–Si94": 3.67}}, {"eV_higher": 0.98, "net_spin_moment_mu_B": 0, "new_bonds_angstrom": {"Si61–Si88": 2.47, "Si76–Si91": 2.5, "Si76–O100": 1.68, "Si78–Si88": 2.57, "Si87–O100": 1.64, "Si87–Si175": 2.35}, "broken_bonds_angstrom": {"Si76–Si87": 2.8, "Si87–Si91": 3.49, "Si88–O100": 2.91, "O100–Si175": 3.42}}, {"eV_higher": 1.15, "net_spin_moment_mu_B": 0}, {"eV_higher": 1.25, "net_spin_moment_mu_B": 0, "new_bonds_angstrom": {"Si61–Si88": 2.35, "Si76–Si88": 2.4, "Si76–O100": 1.73, "Si78–Si88": 2.4}, "broken_bonds_angstrom": {"Si62–Si76": 3.53, "Si88–Si93": 4.14, "Si88–Si95": 2.72, "Si88–O100": 3.05}}]}}, {"charge": "−1", "formation_energy_eV": {"HSE06": 3.78, "HISS": 4.47, "r²SCAN": 3.42}, "in_HSE06": {"net_spin_moment_mu_B": 1, "atoms": [{"atom": "Si61", "bonds_angstrom": {"Si70": 2.333, "Si68": 2.336, "Si51": 2.408, "Si88": 2.472}, "bond_angles_degrees": [98.1, 102.6, 104.2, 104.4, 111.2, 135.5], "iao_charge": -0.02, "iao_charge_in_the_clean_stack": -0.01}, {"atom": "Si88", "bonds_angstrom": {"Si61": 2.472, "Si95": 2.474, "Si93": 2.599}, "bond_angles_degrees": [90.8, 107.9, 108.7], "iao_charge": -0.11, "iao_charge_in_the_clean_stack": 0.45}, {"atom": "Si76", "bonds_angstrom": {"Si87": 2.272, "Si77": 2.348, "Si62": 2.37, "Si91": 2.516}, "bond_angles_degrees": [82.7, 102.3, 110.8, 111.5, 116.4, 126.0], "iao_charge": -0.13, "iao_charge_in_the_clean_stack": -0.04}, {"atom": "Si78", "bonds_angstrom": {"Si74": 2.348, "Si89": 2.385, "Si64": 2.457}, "bond_angles_degrees": [93.2, 96.1, 109.0], "iao_charge": -0.13, "iao_charge_in_the_clean_stack": -0.05}, {"atom": "Si87", "bonds_angstrom": {"O100": 1.645, "O99": 1.656, "Si76": 2.272, "Si94": 2.349}, "bond_angles_degrees": [98.3, 99.9, 105.8, 106.7, 122.8, 125.5], "iao_charge": 1.03, "iao_charge_in_the_clean_stack": 0.53}, {"atom": "Si91", "bonds_angstrom": {"O103": 1.693, "Si83": 2.273, "Si86": 2.312, "Si76": 2.516}, "bond_angles_degrees": [93.4, 101.1, 108.3, 115.6, 115.9, 121.6], "iao_charge": 0.46, "iao_charge_in_the_clean_stack": 0.43}, {"atom": "O100", "bonds_angstrom": {"Si175": 1.597, "Si87": 1.645}, "bond_angles_degrees": [135.8], "iao_charge": -0.9, "iao_charge_in_the_clean_stack": -0.91}], "distances_across_the_defect_angstrom": {"Si61–Si88": 2.47, "Si88–Si78": 2.66, "Si61–Si78": 3.53, "Si88–Si76": 4.24, "Si76–Si78": 4.37, "Si61–Si76": 4.72}, "new_bonds_angstrom": {"Si61–Si88": 2.47, "Si76–Si91": 2.52, "Si87–O100": 1.65}, "broken_bonds_angstrom": {"Si87–Si91": 3.17, "Si88–O100": 2.89}, "largest_move_of_a_host_atom_angstrom": {"within 5 Å": 1.14, "beyond": 0.57}, "hirshfeld_spins": {"Si88": 0.18, "Si78": 0.14, "Si93": 0.11, "Si64": 0.06}, "hyperfine_couplings_MHz": [{"atom": "Si88", "isotope": "Si-29", "isotropic": -643.2, "principal_values": [-667.8, -636.7, -625.2]}, {"atom": "Si93", "isotope": "Si-29", "isotropic": -270.3, "principal_values": [-285.9, -264.9, -260.0]}, {"atom": "Si78", "isotope": "Si-29", "isotropic": -244.2, "principal_values": [-270.3, -234.8, -227.5]}, {"atom": "Si64", "isotope": "Si-29", "isotropic": -68.8, "principal_values": [-77.6, -66.3, -62.6]}], "localised_orbitals": [{"eV": -0.04, "spin": "up", "filling": 1.0, "share_on_the_near_atoms": 0.42, "largest_shares": {"Si88": 0.1, "Si61": 0.05, "Si78": 0.03, "Si89": 0.03}}, {"eV": 0.04, "spin": "down", "filling": 1.0, "share_on_the_near_atoms": 0.47, "largest_shares": {"Si88": 0.12, "Si78": 0.05, "Si61": 0.05, "Si95": 0.04}}, {"eV": 1.26, "spin": "up", "filling": 1.0, "share_on_the_near_atoms": 0.61, "largest_shares": {"Si88": 0.15, "Si78": 0.13, "Si93": 0.1, "Si64": 0.05}}], "included_correction_for_periodic_images_eV": -0.03, "near_atoms_angstrom": {"Si88": [-1.15, -0.28, 0.98], "Si78": [1.05, -1.65, 0.39], "Si61": [-1.49, -0.05, -1.45], "O100": [0.87, 0.39, 2.93], "Si76": [1.88, 2.64, 0.46], "Si51": [-0.07, -0.01, -3.39], "Si87": [2.0, 1.46, 2.39], "Si64": [2.56, -1.87, -1.53], "Si93": [-2.64, 1.49, 2.17], "Si68": [-2.72, 1.92, -1.68], "Si74": [0.01, -3.74, 0.13], "Si62": [2.74, 1.97, -1.64], "Si95": [-2.6, -2.1, 1.82], "Si70": [-2.85, -1.93, -1.77], "Si89": [2.82, -1.86, 1.98], "Si77": [-0.05, 3.98, 0.42], "Si50": [1.31, 1.92, -3.52], "Si175": [0.37, -0.13, 4.36], "Si94": [3.93, 0.18, 1.97], "O99": [1.9, 2.55, 3.63], "Si91": [3.83, 3.87, 1.47], "O103": [4.2, 3.47, 3.07], "Si83": [-5.33, 3.79, 0.0], "Si86": [2.83, -5.68, 2.06]}}, "change of HSE06's formation energy in a cell of twice the area, eV": 0.02, "higher_forms_without_the_electronic_search": {"HSE06": [{"eV_higher": 0.28, "net_spin_moment_mu_B": 1, "new_bonds_angstrom": {"Si61–Si88": 2.58}}], "r²SCAN": [{"eV_higher": 0.26, "net_spin_moment_mu_B": 1, "new_bonds_angstrom": {"Si61–Si88": 2.61, "Si76–Si88": 2.39, "Si78–Si88": 2.49}, "broken_bonds_angstrom": {"Si88–Si93": 2.86, "Si88–Si95": 3.52}}, {"eV_higher": 0.58, "net_spin_moment_mu_B": 1, "new_bonds_angstrom": {"Si61–Si88": 2.36, "Si76–Si88": 2.41, "Si76–O100": 1.72, "Si78–Si88": 2.39}, "broken_bonds_angstrom": {"Si62–Si76": 3.52, "Si88–Si93": 3.87, "Si88–Si95": 2.69, "Si88–O100": 3.06}}, {"eV_higher": 0.8, "net_spin_moment_mu_B": 1, "new_bonds_angstrom": {"Si61–Si88": 2.47, "Si76–Si91": 2.49, "Si78–O100": 1.68, "Si87–Si175": 2.37}, "broken_bonds_angstrom": {"Si87–Si91": 3.36, "O100–Si175": 3.15}}]}}, {"charge": "−2", "formation_energy_eV": {"HSE06": 4.96, "HISS": 6.06, "r²SCAN": 4.38}, "in_HSE06": {"net_spin_moment_mu_B": 0, "atoms": [{"atom": "Si61", "bonds_angstrom": {"Si68": 2.529, "Si88": 2.546, "Si70": 2.597, "Si51": 2.602, "Si76": 2.607}, "iao_charge": 0.1, "iao_charge_in_the_clean_stack": -0.01}, {"atom": "Si88", "bonds_angstrom": {"O100": 1.715, "Si93": 2.353, "Si95": 2.39, "Si61": 2.546}, "bond_angles_degrees": [105.2, 105.7, 108.3, 109.8, 112.7, 115.1], "iao_charge": 0.35, "iao_charge_in_the_clean_stack": 0.45}, {"atom": "Si76", "bonds_angstrom": {"Si87": 2.325, "Si77": 2.351, "Si62": 2.388, "Si61": 2.607}, "bond_angles_degrees": [92.3, 93.8, 108.4, 110.1, 113.9, 137.2], "iao_charge": -0.14, "iao_charge_in_the_clean_stack": -0.04}, {"atom": "Si78", "bonds_angstrom": {"Si74": 2.347, "Si64": 2.383, "Si89": 2.412}, "bond_angles_degrees": [93.9, 104.3, 104.3], "iao_charge": -0.17, "iao_charge_in_the_clean_stack": -0.05}], "distances_across_the_defect_angstrom": {"Si61–Si88": 2.55, "Si61–Si76": 2.61, "Si61–Si78": 2.71, "Si88–Si78": 3.45, "Si88–Si76": 3.47, "Si76–Si78": 3.58}, "new_bonds_angstrom": {"Si61–Si76": 2.61, "Si61–Si88": 2.55}, "largest_move_of_a_host_atom_angstrom": {"within 5 Å": 1.25, "beyond": 0.32}, "localised_orbitals": [{"eV": 0.59, "spin": "both", "filling": 1.0, "share_on_the_near_atoms": 0.65, "largest_shares": {"Si51": 0.13, "Si88": 0.11, "Si70": 0.11, "Si76": 0.1}}, {"eV": 0.82, "spin": "both", "filling": 1.0, "share_on_the_near_atoms": 0.57, "largest_shares": {"Si78": 0.12, "Si68": 0.1, "Si76": 0.06, "Si61": 0.06}}], "included_correction_for_periodic_images_eV": -0.14, "near_atoms_angstrom": {"Si61": [-0.69, 0.02, -0.83], "Si76": [1.04, 1.81, -0.05], "Si78": [1.16, -1.76, 0.04], "Si88": [-1.37, -0.03, 1.62], "O100": [0.01, 0.13, 2.62], "Si51": [0.13, 0.0, -3.3], "Si68": [-2.37, 1.77, -1.55], "Si70": [-2.42, -1.75, -1.59], "Si87": [2.54, 2.08, 1.71], "Si62": [2.78, 1.94, -1.68], "Si64": [2.79, -1.93, -1.69], "Si89": [2.79, -1.83, 1.82], "Si95": [-2.57, -2.06, 2.02], "Si77": [-0.04, 3.86, 0.36], "Si74": [0.15, -3.88, 0.09], "Si93": [-2.82, 1.7, 2.3], "Si50": [1.48, 1.9, -3.62]}}, "change of HSE06's formation energy in a cell of twice the area, eV": 0.02, "higher_forms_without_the_electronic_search": {"r²SCAN": [{"eV_higher": 0.37, "net_spin_moment_mu_B": 0, "new_bonds_angstrom": {"Si61–Si88": 2.51, "Si76–Si91": 2.53, "Si87–O100": 1.65}, "broken_bonds_angstrom": {"Si87–Si91": 3.17, "Si88–O100": 2.85}}, {"eV_higher": 0.58, "net_spin_moment_mu_B": 0, "new_bonds_angstrom": {"Si61–Si88": 2.34, "Si76–Si88": 2.4, "Si76–O100": 1.73, "Si78–Si88": 2.36}, "broken_bonds_angstrom": {"Si62–Si76": 3.4, "Si88–Si93": 3.71, "Si88–Si95": 2.71, "Si88–O100": 3.02}}, {"eV_higher": 1.02, "net_spin_moment_mu_B": 0, "new_bonds_angstrom": {"Si61–O100": 1.68, "Si78–O100": 1.64, "Si88–Si175": 2.32}, "broken_bonds_angstrom": {"Si88–O100": 3.03, "O100–Si175": 4.74}}]}}], "charges_tried_and_not_held": {"r²SCAN": {"+4": "a hole lay in the stack's own filled states, wholly or in part", "+3": "a hole lay in the stack's own filled states, wholly or in part", "−3": "the charge or a change of bonds went elsewhere in the stack", "−4": "an electron lay in the stack's own empty states, wholly or in part"}}, "agreement_of_the_functionals": {"formation_energies_of_one_sign": "5 of 5"}, "run_times": ["r²SCAN relaxation in our DFT code, 74 runs (289 to 290 atoms): 164 to 3,240 s each on 16 vCPUs (AMD EPYC, AMD EPYC 9755, Intel Xeon, Intel Xeon 6975P-C).", "search of the defect's forms with the learned potential PET-MAD, 2 runs (289 atoms): 499 to 545 s each on 16 vCPUs (AMD EPYC).", "r²SCAN single point with a search for lower states in our DFT code, 6 runs (289 to 290 atoms): 184 to 780 s each on 32 vCPUs (AMD EPYC, AMD EPYC 9755, Intel Xeon).", "r²SCAN rough single points on the proposed forms in our DFT code, 4 runs (289 atoms): 200 to 589 s each on 16 vCPUs (AMD EPYC, Intel Xeon).", "relaxations with a learned potential, and not DFT, 10 runs (289 atoms): 7 to 14 s each on one shared H100.", "r²SCAN relaxation in our DFT code, 10 runs (289 to 290 atoms): 15 to 25 s each on one H100.", "r²SCAN single point with a search for lower states in our DFT code, 2 runs (289 atoms): 19 to 31 s each on one H100.", "HSE06 relaxation in our DFT code (290 atoms): 464 s on 32 vCPUs (AMD EPYC).", "HSE06 single point with a search for lower states in our DFT code (290 atoms): 86 s on one H200.", "HSE06 relaxation in our DFT code, 15 runs (289 to 580 atoms): 24 to 172 s each on one H100.", "HSE06 single point with a search for lower states in our DFT code, 12 runs (289 atoms): 61 to 321 s each on one H100.", "HISS single point with a search for lower states in our DFT code, 5 runs (289 atoms): 81 to 94 s each on one H100.", "HISS single point with a search for lower states in our DFT code (290 atoms): 100 s on one H200.", "TASK single point with a search for lower states in our DFT code, 5 runs (289 atoms): 20 to 34 s each on one H100.", "TASK single point with a search for lower states in our DFT code (290 atoms): 185 s on 32 vCPUs (AMD EPYC)."]}